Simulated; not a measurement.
{"formula": "WMn4Ru", "space_group": "F-43m", "property": "Bader charges", "method": {"name": "r²SCAN, with Bader's analysis of the density", "program": "our DFT code", "known_error": "In our tests on over 100 crystals, our DFT code's and VASP's mean charges of an element differed by 0.01 e in the median, and by about 0.3 e at most, in perchlorates, where our DFT code's match a calculation with all the electrons."}, "notes": ["A Bader charge is not an oxidation state: in a salt it's usually smaller, and in an alloy it also counts how the atoms share the space.", "Our own script averages the atoms' charges, and gives any maximum of the density on a bond between two like atoms of a non-metal or metalloid to those atoms.", "Electrons between the atoms, as in an electride, count as an atom's unless the density has a maximum there.", "The values leave out spin–orbit coupling.", "The remaining notes are on the crystal's structure and ground state.", "r²SCAN can give a metal moments that are too large, or that the real one lacks, and can choose the wrong order."], "caution": "The crystal's structure or ground state is in some doubt; see the notes after the results.", "structure": {"cell": {"a": 6.711}, "sites": [["W", "4a", 0, 0, 0], ["Mn", "16e", 0.6246, 0.6246, 0.6246], ["Ru", "4c", 0.25, 0.25, 0.25]], "relaxed_in": "r²SCAN", "starting_structure": "a calculated one from the Alexandria database"}, "values": {"mean_charges_e": {"W": 0.31, "Mn": 0.07, "Ru": -0.6}, "mean_basin_volumes_Å3": {"W": 16.0, "Mn": 10.7, "Ru": 16.6}}, "ground_state": {"method": "r²SCAN", "program": "our DFT code", "energy_above_hull_meV_per_atom": 237, "magnetic_order": "antiferromagnetic"}, "notes_on_the_results": {"notes": ["The remaining notes are on the crystal's structure and ground state.", "In its magnetic order, a distortion strains the crystal by up to 1.5%, which is averaged out in the structure that is given."]}, "run_times": {"this_property": ["Our DFT code, r²SCAN single point with Bader charges (6 atoms, 1,152 k-points, spin-polarised): 2.3 min on 4 vCPUs (AMD EPYC)."]}}